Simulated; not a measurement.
{"formula": "La2Y3Ag3", "space_group": "Immm", "property": "plasma frequency and Fermi velocity", "method": {"name": "r²SCAN", "program": "The DFT code and BoltzTraP2 26.3.1", "known_error": "In our tests on 28 metals, its plasma frequencies missed the measured ones by 13% in the median and were mostly too high, most of all in the magnets Fe and FeSn, at 1.7 and 2.6 times the measured."}, "notes": ["BoltzTraP2 interpolated the bands from 2932 irreducible k-points. The sums over the Fermi surface are at 300 K, without spin–orbit coupling. The plasma frequency is Drude's, unscreened. All electrons are taken to have one mean free path λ, which isn't calculated. Correlations that make electrons heavier are left out."], "values": {"plasma_frequency_eV": 3.27, "rms_fermi_velocity_1e5_m_per_s": 3.07, "resistivity_times_mean_free_path_1e-16_ohm_m2": 15.1, "lowest_plasma_frequency_eV": 2.7, "highest_plasma_frequency_eV": 3.65, "resistivity_times_mean_free_path_along_best_axis_1e-16_ohm_m2": 13.0, "resistivity_times_mean_free_path_along_worst_axis_1e-16_ohm_m2": 21.3}, "structure": {"cell": {"a": 3.692, "b": 5.193, "c": 22.642}, "sites": [["La", "4i", 0, 0, 0.2255], ["Y", "2a", 0, 0, 0], ["Y", "4j", 0.5, 0, 0.3857], ["Ag", "2c", 0.5, 0.5, 0], ["Ag", "4j", 0.5, 0, 0.1067]], "relaxed_in": "r²SCAN", "starting_structure": "a calculated one from the Alexandria database"}, "ground_state": {"method": "r²SCAN", "program": "dft", "energy_above_hull_meV_per_atom": 53, "magnetic_order": "none"}, "notes_on_the_results": {"notes": ["The plasma frequency is 3.65 eV along a, 3.39 along b and 2.70 along c, with a root mean square of 3.27. On their own k-mesh, these sums have 1.18 states per eV and atom at the Fermi level.", "The resistivity times λ is 13.0 × 10⁻¹⁶ Ω m² along a, 13.4 along b and 21.3 along c, with a harmonic mean of 15.1."]}, "run_times": {"this_property": ["r²SCAN single point with band energies, 10 runs (8 atoms, 288 k-points): from 9 s (bands at 76 k-points) to 55 s (bands at 1,208 k-points) on 16 vCPUs, summing to 3.5 min.", "BoltzTraP2, band interpolation and Boltzmann transport, 5 runs (8 atoms, 8 bands): from 3 s (410 irreducible k-points) to 55 s (2,932 irreducible k-points) on 4 vCPUs (AMD EPYC), summing to 77 s.", "Together these used 62 vCPU-minutes."]}}